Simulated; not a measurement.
{"formula": "Sr3Mg2Al7", "space_group": "R-3m", "property": "Bader charges", "method": {"name": "r²SCAN, with Bader's analysis of the density", "program": "our DFT code", "known_error": "In our tests on over 100 crystals, our DFT code's and VASP's mean charges of an element differed by 0.01 e in the median, and by about 0.3 e at most, in perchlorates, where our DFT code's match a calculation with all the electrons."}, "notes": ["Sites are numbered by element in the order of the structure's list, and are given only where an element's atoms differ by 0.05 e or more.", "A Bader charge is not an oxidation state: in a salt it's usually smaller, and in an alloy it also counts how the atoms share the space.", "Our own script averages the atoms' charges, and gives any maximum of the density on a bond between two like atoms of a non-metal or metalloid to those atoms.", "Electrons between the atoms, as in an electride, count as an atom's unless the density has a maximum there."], "values": {"mean_charges_e": {"Sr": 1.23, "Mg": 1.37, "Al": -0.92}, "charges_of_unlike_sites_e": {"Al1": -0.33, "Al2": -1.02}, "mean_basin_volumes_Å3": {"Sr": 20.1, "Mg": 8.2, "Al": 28.6}}, "structure": {"cell": {"a": 5.87, "c": 27.824}, "sites": [["Sr", "3a", 0, 0, 0], ["Sr", "6c", 0, 0, 0.1418], ["Mg", "6c", 0, 0, 0.3346], ["Al", "3b", 0, 0, 0.5], ["Al", "18h", 0.1643, 0.8357, 0.2491]], "relaxed_in": "r²SCAN", "starting_structure": "a calculated one from the Alexandria database"}, "ground_state": {"method": "r²SCAN", "program": "our DFT code", "energy_above_hull_meV_per_atom": 13, "magnetic_order": "none"}, "run_times": {"this_property": ["Our DFT code, r²SCAN single point with Bader charges (12 atoms, 392 k-points): 21 s on 4 vCPUs (AMD EPYC)."]}}